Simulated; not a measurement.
{"material": "YB₁₂ on ZnTe(001)", "family": "metallic compounds on III–V and II–VI semiconductors", "design": {"semiconductor": "ZnTe", "face": "(001)", "contact": "YB12"}, "name": "YB₁₂ on ZnTe(001)", "semiconductor": "ZnTe", "semiconductor_face": "(001)", "contact": "YB12", "contact_structure": "relaxed from COD 2310102", "contact_space_group": "Fm-3m", "spin": "none, so any magnetic order is left out", "terminating_element": null, "segregated_element": null, "method": "Periodic cells of alternating semiconductor and contact, each with two interfaces and its own orientation of the contact, which takes the strain. The learned potential PET-MAD chose each cell's endings and arrangement. Our DFT code then relaxed all but the semiconductor's middle in r²SCAN (PAW, 480 eV). A barrier joins r²SCAN's Fermi level to the bulk's HSE06 band edges through the electrostatic potential in that middle, with spin–orbit coupling in the valence edge. It and the interface energy are means of the cell's two interfaces. The interface energy is against the bulk semiconductor and the strained contact, whose strain energy is the learned potential's, at the chemical potentials given, which are in the middle of any range that is left free, and against the pure element for any added atoms. That with no reservoir has each cell at the potentials that favour it least, of those that the two crystals allow. A relaxation has settled once its forces are under 0.12 eV/Å and the next step promises under 0.03 eV, or once they are under 0.35 eV/Å and two steps have gained under 0.03 eV.", "check_against_measurements": {"summary": "This method failed its comparison with measurements on such contacts. Against 47 published barriers of cleanly laid contacts on III–V crystals, nearly all pure metals and two on an antimony-covered face, it was 0.30 eV off (root mean square), and 0.19 eV too low on average. The difference between two contacts on one crystal was 0.22 eV off, which is worse than the 0.17 eV of predicting none, though the difference between two semiconductors under one metal did beat that. These compounds, the ordered alloys and interface energies are unchecked. So these values are this method's, and aren't known to be a real contact's.", "properties": {}}, "notes": ["with one cell, the barrier is that of the arrangement found, and another search could give a different one", "every interface is clean and at 0 K; the search lets the outer 3 to 4 Å of each crystal mix, which for a reactive metal can take up most or all of the contact, as that may be only 11 Å thick", "the search is short and can miss the lowest arrangement, and the barriers have no image lowering or band bending", "the k-mesh is shifted to leave out the zone's centre, so states at a band's very edge aren't sampled; a negative barrier means that the Fermi level lies in the band, and its size is rough", "VASP supplied the band edges' small steps from the k-mesh to the true extrema, and the spin–orbit shift", "the comparison with measurements above has no II–VI crystal; in a separate one, electron barriers on ZnS, ZnTe and CdTe were nearly 0.4 eV too low"], "caution": "Some of these results are doubtful; see the notes after them.", "electron_barrier_eV": 0.35, "hole_barrier_eV": 1.61, "hse06_band_gap_eV": 1.96, "interface_energy_J_per_m2": 1.49, "interface_energy_with_no_reservoir_J_per_m2": 2.49, "values_are": "means over the cells", "cells_without_a_result": 0, "barrier_standard_error_eV": 0.14, "barrier_standard_error_is": "from the 0.14 eV by which such a contact's cells usually scatter", "chemical_potentials_against_the_elements_eV": {"Zn": -0.57, "Te": -0.57, "Y": -1.74, "B": -0.14}, "cells": [{"contact_face": "(110)", "contact_strains_percent": [-0.0, -5.7], "area_angstrom2": 112.2, "formula": "B179Te54Y21Zn48", "electron_barrier_eV": 0.35, "hole_barrier_eV": 1.61, "interface_energy_J_per_m2": 1.49, "k_mesh": [4, 2, 1], "largest_force_eV_per_angstrom": 0.069, "relaxation_settled": true, "thickest_mixed_layer_angstrom": 0.0, "contact_atoms": 200, "contact_atoms_over_3.6_angstrom_from_the_semiconductors": 168, "structure_from_the_learned_potential": {"lattice_angstrom": [[8.647, 0.0, 0.0], [0.0, 12.971, 0.0], [2.587, 3.979, 42.592]], "species": ["Y", "Y", "Y", "B", "B", "B", "B", "B", "B", "B", "B", "B", "B", "B", "B", "B", "B", "B", "B", "B", "B", "B", "B", "B", "B", "B", "B", "B", "B", "B", "B", "B", "B", "B", "B", "B", "B", "B", "B", "Y", "Y", "Y", "B", "B", "B", "Y", "Y", "Te", "Te", "Te", "Te", "Te", "Te", "Zn", "Zn", "Zn", "Zn", "Zn", "Zn", "Te", "Te", "Te", "Te", "Te", "Te", "Zn", "Zn", "Zn", "Zn", "Zn", "Zn", "Te", "Te", "Te", "Te", "Te", "Te", "Zn", "Zn", "Zn", "Zn", "Zn", "Zn", "Te", "Te", "Te", "Te", "Te", "Te", "Zn", "Zn", "Zn", "Zn", "Zn", "Zn", "Te", "Te", "Te", "Te", "Te", "Te", "Zn", "Zn", "Zn", "Zn", "Zn", "Zn", "Te", "Te", "Te", "Te", "Te", "Te", "Zn", "Zn", "Zn", "Zn", "Zn", "Zn", "Te", "Te", "Te", "Te", "Te", "Te", "Zn", "Zn", "Zn", "Zn", "Zn", "Zn", "Te", "Te", "Te", "Te", "Te", "Te", "Zn", "Zn", "Zn", "Zn", "Zn", "Zn", "Te", "Te", "Te", "Te", "Te", "Te", "Y", "B", "B", "Y", "Y", "Y", "B", "B", "B", "B", "B", "B", "B", "B", "B", "B", "B", "B", "B", "B", "B", "B", "B", "B", "B", "B", "B", "B", "B", "B", "B", "B", "B", "B", "B", "B", "B", "B", "B", "B", "B", "B", "Y", "Y", "Y", "B", "B", "B", "B", "B", "B", "B", "B", "B", "B", "B", "B", "B", "B", "B", "B", "B", "B", "B", "B", "B", "B", "B", "B", "B", "B", "B", "B", "B", "B", "Y", "Y", "Y", "B", "B", "B", "B", "B", "B", "B", "B", "B", "B", "B", "B", "B", "B", "B", "B", "B", "B", "B", "B", "B", "B", "B", "B", "B", "B", "B", "B", "B", "B", "B", "B", "B", "B", "B", "B", "Y", "Y", "Y", "B", "B", "B", "B", "B", "B", "B", "B", "B", "B", "B", "B", "B", "B", "B", "B", "B", "B", "B", "B", "B", "B", "B", "B", "B", "B", "B", "B", "B", "B", "B", "B", "B", "B", "B", "B"], "cartesian_positions_angstrom": [[-0.023, 4.323, -18.236], [2.862, 12.973, -18.192], [5.738, 8.642, -18.194], [1.896, 7.924, -17.861], [0.966, 9.342, -17.835], [6.698, 0.71, -17.798], [7.635, 12.238, -17.773], [4.78, 3.576, -17.688], [3.827, 5.067, -17.69], [1.413, 2.157, -17.523], [7.205, 6.507, -17.518], [4.254, 10.803, -17.428], [7.264, 2.26, -17.141], [1.354, 6.395, -17.138], [0.583, 12.347, -17.055], [4.125, 2.063, -17.028], [7.016, 10.731, -17.004], [4.488, 6.582, -17.03], [8.053, 9.315, -17.037], [3.442, 7.967, -17.001], [1.482, 10.838, -16.983], [6.386, 3.745, -16.996], [2.221, 4.901, -17.008], [5.142, 0.658, -16.965], [5.67, 2.311, -16.364], [2.959, 6.303, -16.371], [8.496, 6.344, -16.46], [0.122, 2.315, -16.465], [8.522, 10.95, -16.307], [1.123, 0.904, -16.41], [7.508, 7.762, -16.401], [7.02, 5.256, -16.352], [4.019, 9.506, -16.295], [5.499, 10.634, -16.292], [1.591, 3.401, -16.361], [2.585, 1.992, -16.304], [4.528, 12.077, -16.281], [3.011, 10.926, -16.268], [6.032, 6.673, -16.299], [1.343, 8.44, -15.428], [7.313, 0.282, -15.375], [4.322, 4.335, -15.29], [1.171, 2.204, -15.153], [7.448, 6.452, -15.149], [4.274, 10.79, -15.064], [6.043, 8.736, -14.504], [2.57, 12.902, -14.485], [0.008, 10.841, -13.52], [4.189, 6.609, -13.12], [4.464, 2.043, -13.131], [8.283, 6.738, -13.065], [0.37, 1.983, -13.051], [4.314, 10.818, -12.81], [2.157, 6.504, -11.482], [6.494, 2.144, -11.49], [6.207, 6.536, -11.402], [2.465, 2.12, -11.398], [6.741, 10.818, -11.432], [1.904, 10.802, -11.418], [2.162, 4.334, -10.011], [6.494, 4.318, -10.017], [6.622, 0.008, -9.974], [2.03, 8.639, -9.966], [2.222, 12.938, -9.899], [6.431, 8.691, -9.903], [0.002, 4.324, -8.443], [4.33, 4.326, -8.438], [4.414, 12.95, -8.397], [4.239, 8.673, -8.396], [0.072, 0.018, -8.341], [8.58, 8.631, -8.339], [4.33, 2.163, -6.929], [4.32, 6.489, -6.929], [4.324, 10.811, -6.891], [0.005, 2.191, -6.9], [-0.006, 6.457, -6.9], [8.648, 10.811, -6.884], [6.486, 10.809, -5.35], [6.486, 2.162, -5.35], [6.486, 6.486, -5.35], [2.162, 10.809, -5.35], [2.162, 2.162, -5.35], [2.162, 6.486, -5.35], [6.486, 12.971, -3.822], [6.486, 4.324, -3.822], [6.486, 8.647, -3.822], [2.162, 12.971, -3.822], [2.162, 4.324, -3.822], [2.162, 8.647, -3.822], [0.0, 8.647, -2.293], [0.0, 0.0, -2.293], [0.0, 4.324, -2.293], [4.324, 8.647, -2.293], [4.324, 0.0, -2.293], [4.324, 4.324, -2.293], [0.0, 10.809, -0.764], [0.0, 2.162, -0.764], [0.0, 6.486, -0.764], [4.324, 10.809, -0.764], [4.324, 2.162, -0.764], [4.324, 6.486, -0.764], [2.162, 6.486, 0.764], [2.162, 10.809, 0.764], [2.162, 2.162, 0.764], [6.486, 6.486, 0.764], [6.486, 10.809, 0.764], [6.486, 2.162, 0.764], [2.162, 8.647, 2.293], [2.162, 12.971, 2.293], [2.162, 4.324, 2.293], [6.486, 8.647, 2.293], [6.486, 12.971, 2.293], [6.486, 4.324, 2.293], [4.324, 4.324, 3.822], [4.324, 8.647, 3.822], [4.324, 0.0, 3.822], [8.647, 4.324, 3.822], [8.647, 8.647, 3.822], [8.647, 0.0, 3.822], [4.324, 6.486, 5.35], [4.324, 10.809, 5.35], [4.324, 2.162, 5.35], [8.647, 6.486, 5.35], [8.647, 10.809, 5.35], [8.647, 2.162, 5.35], [6.475, 2.165, 6.813], [6.489, 6.544, 6.841], [6.501, 10.798, 6.856], [2.168, 2.112, 6.87], [2.165, 6.527, 6.867], [2.149, 10.781, 6.882], [6.369, 4.339, 8.319], [2.096, 4.334, 8.363], [6.366, 0.026, 8.348], [6.748, 8.651, 8.407], [2.179, 12.911, 8.495], [2.235, 8.65, 8.546], [8.564, 0.501, 9.619], [8.535, 4.26, 9.772], [4.259, 3.858, 9.776], [4.527, 9.054, 9.713], [4.318, 12.872, 10.19], [0.19, 8.773, 10.322], [8.193, 6.398, 11.301], [5.496, 10.794, 11.344], [3.806, 2.085, 11.538], [8.015, 2.26, 11.467], [3.952, 6.009, 12.26], [1.15, 10.587, 12.174], [1.506, 4.028, 12.898], [8.374, 6.191, 13.502], [5.32, 10.462, 13.532], [5.34, 3.626, 13.733], [8.619, 13.044, 13.654], [2.634, 8.381, 13.817], [0.989, 10.619, 14.633], [8.105, 4.882, 14.695], [1.38, 2.001, 14.722], [7.16, 6.326, 14.73], [5.641, 11.671, 14.738], [0.977, 6.012, 14.719], [6.587, 10.246, 14.721], [-0.026, 7.411, 14.741], [5.143, 9.175, 14.745], [4.138, 10.581, 14.751], [2.346, 0.578, 14.766], [2.867, 3.084, 14.818], [3.822, 1.658, 14.806], [4.113, 6.002, 14.64], [6.976, 1.686, 14.841], [7.493, 3.34, 15.373], [6.245, 0.231, 15.336], [5.629, 6.224, 15.413], [0.538, 8.958, 15.389], [8.123, 10.358, 15.399], [1.741, 12.038, 15.408], [4.588, 7.634, 15.404], [2.612, 10.524, 15.42], [2.508, 6.103, 15.41], [3.396, 4.598, 15.491], [5.334, 1.704, 15.525], [8.52, 1.953, 15.516], [2.567, 1.833, 15.906], [8.389, 6.123, 15.862], [5.377, 10.441, 15.883], [5.01, 4.699, 16.131], [5.928, 3.248, 16.18], [7.837, 0.427, 16.075], [0.115, 11.907, 16.031], [2.095, 9.008, 16.224], [3.023, 7.607, 16.229], [3.984, 12.64, 16.534], [6.886, 8.302, 16.543], [1.142, 3.96, 16.571], [2.558, 1.814, 17.536], [5.42, 10.49, 17.502], [8.36, 6.102, 17.485], [5.482, 1.914, 17.333], [8.33, 10.587, 17.243], [2.603, 6.204, 17.268], [7.273, 3.243, 17.328], [1.448, 11.901, 17.277], [4.423, 7.567, 17.292], [8.29, 1.701, 17.333], [2.51, 10.395, 17.273], [5.452, 6.049, 17.261], [6.524, 0.392, 17.327], [0.698, 9.042, 17.276], [3.648, 4.702, 17.315], [1.97, 0.308, 18.254], [4.888, 8.972, 18.239], [7.763, 4.638, 18.264], [4.103, 1.876, 18.299], [6.974, 10.521, 18.246], [1.233, 6.194, 18.263], [3.14, 3.315, 18.272], [6.02, 11.968, 18.264], [0.223, 7.631, 18.226], [1.017, 1.748, 18.31], [3.886, 10.412, 18.262], [6.811, 6.097, 18.249], [6.892, 1.809, 18.307], [1.087, 10.474, 18.244], [4.034, 6.13, 18.252], [8.319, 12.63, 19.223], [2.56, 8.304, 19.126], [5.452, 3.972, 19.198], [3.534, 0.373, 19.028], [6.432, 9.03, 19.055], [0.672, 4.701, 19.049], [1.579, 3.258, 19.046], [4.449, 11.909, 19.019], [7.335, 7.593, 19.057], [6.886, 1.808, 20.026], [1.116, 10.472, 19.963], [4.016, 6.126, 19.965], [1.112, 1.866, 20.074], [3.985, 10.509, 20.033], [6.87, 6.158, 20.015], [3.017, 3.261, 20.071], [5.871, 11.922, 20.066], [0.157, 7.598, 20.029], [4.008, 1.768, 20.064], [6.907, 10.466, 20.011], [1.151, 6.117, 20.028], [2.1, 0.37, 20.061], [4.955, 9.008, 20.029], [7.869, 4.682, 20.058], [6.385, 0.355, 20.945], [0.654, 9.014, 20.895], [3.529, 4.684, 20.917], [8.358, 1.811, 20.967], [2.579, 10.442, 20.918], [5.474, 6.119, 20.918], [7.359, 3.276, 20.937], [1.59, 11.919, 20.916], [4.456, 7.59, 20.89], [5.409, 1.832, 20.96], [8.304, 10.496, 20.913], [2.555, 6.174, 20.915], [2.562, 1.813, 21.024], [5.453, 10.446, 20.973], [8.329, 6.143, 20.972], [4.003, 12.622, 21.846], [6.888, 8.299, 21.735], [1.118, 3.977, 21.808], [7.873, 0.365, 21.894], [2.106, 9.015, 21.89], [4.994, 4.702, 21.91], [5.892, 3.266, 21.908], [0.128, 11.902, 21.906], [3.018, 7.588, 21.899], [2.551, 1.821, 22.745], [5.464, 10.448, 22.692], [8.318, 6.146, 22.693], [5.353, 1.773, 22.729], [8.226, 10.393, 22.674], [2.472, 6.088, 22.683], [7.436, 3.309, 22.738], [1.675, 11.959, 22.713], [4.582, 7.637, 22.692], [8.396, 1.85, 22.735], [2.649, 10.506, 22.686], [5.554, 6.202, 22.682], [6.346, 0.324, 22.741], [0.553, 8.959, 22.699], [3.444, 4.644, 22.709], [2.147, 0.377, 23.673], [5.089, 9.02, 23.648], [7.929, 4.709, 23.669], [3.992, 1.751, 23.716], [6.875, 10.345, 23.683], [1.086, 6.045, 23.649], [2.97, 3.259, 23.671], [5.873, 11.886, 23.663], [0.042, 7.573, 23.655], [1.109, 1.873, 23.712], [4.036, 10.524, 23.642], [6.91, 6.248, 23.687], [6.869, 1.825, 23.527], [1.104, 10.464, 23.45], [4.021, 6.139, 23.446]]}, "structure_relaxed_in_r2scan": {"lattice_angstrom": [[8.647, 0.0, 0.0], [0.0, 12.971, 0.0], [2.556, 3.965, 42.697]], "species": ["Y", "Y", "Y", "B", "B", "B", "B", "B", "B", "B", "B", "B", "B", "B", "B", "B", "B", "B", "B", "B", "B", "B", "B", "B", "B", "B", "B", "B", "B", "B", "B", "B", "B", "B", "B", "B", "B", "B", "B", "Y", "Y", "Y", "B", "B", "B", "Y", "Y", "Te", "Te", "Te", "Te", "Te", "Te", "Zn", "Zn", "Zn", "Zn", "Zn", "Zn", "Te", "Te", "Te", "Te", "Te", "Te", "Zn", "Zn", "Zn", "Zn", "Zn", "Zn", "Te", "Te", "Te", "Te", "Te", "Te", "Zn", "Zn", "Zn", "Zn", "Zn", "Zn", "Te", "Te", "Te", "Te", "Te", "Te", "Zn", "Zn", "Zn", "Zn", "Zn", "Zn", "Te", "Te", "Te", "Te", "Te", "Te", "Zn", "Zn", "Zn", "Zn", "Zn", "Zn", "Te", "Te", "Te", "Te", "Te", "Te", "Zn", "Zn", "Zn", "Zn", "Zn", "Zn", "Te", "Te", "Te", "Te", "Te", "Te", "Zn", "Zn", "Zn", "Zn", "Zn", "Zn", "Te", "Te", "Te", "Te", "Te", "Te", "Zn", "Zn", "Zn", "Zn", "Zn", "Zn", "Te", "Te", "Te", "Te", "Te", "Te", "Y", "B", "B", "Y", "Y", "Y", "B", "B", "B", "B", "B", "B", "B", "B", "B", "B", "B", "B", "B", "B", "B", "B", "B", "B", "B", "B", "B", "B", "B", "B", "B", "B", "B", "B", "B", "B", "B", "B", "B", "B", "B", "B", "Y", "Y", "Y", "B", "B", "B", "B", "B", "B", "B", "B", "B", "B", "B", "B", "B", "B", "B", "B", "B", "B", "B", "B", "B", "B", "B", "B", "B", "B", "B", "B", "B", "B", "Y", "Y", "Y", "B", "B", "B", "B", "B", "B", "B", "B", "B", "B", "B", "B", "B", "B", "B", "B", "B", "B", "B", "B", "B", "B", "B", "B", "B", "B", "B", "B", "B", "B", "B", "B", "B", "B", "B", "B", "Y", "Y", "Y", "B", "B", "B", "B", "B", "B", "B", "B", "B", "B", "B", "B", "B", "B", "B", "B", "B", "B", "B", "B", "B", "B", "B", "B", "B", "B", "B", "B", "B", "B", "B", "B", "B", "B", "B", "B"], "cartesian_positions_angstrom": [[-0.025, 4.321, -18.254], [2.875, 12.96, -18.196], [5.718, 8.655, -18.201], [1.88, 7.932, -17.853], [0.959, 9.368, -17.826], [6.717, 0.704, -17.862], [7.637, 12.243, -17.83], [4.759, 3.608, -17.849], [3.842, 5.03, -17.849], [1.43, 2.166, -17.557], [7.162, 6.48, -17.563], [4.292, 10.809, -17.467], [7.267, 2.238, -17.14], [1.326, 6.398, -17.145], [0.588, 12.331, -17.124], [4.184, 2.098, -17.061], [7.059, 10.738, -17.027], [4.409, 6.545, -17.06], [8.007, 9.288, -17.127], [3.447, 7.98, -17.041], [1.53, 10.871, -17.021], [6.342, 3.682, -17.083], [2.26, 4.963, -17.082], [5.152, 0.667, -17.044], [5.745, 2.186, -16.295], [2.84, 6.477, -16.296], [8.454, 6.31, -16.494], [0.138, 2.332, -16.485], [8.613, 10.819, -16.354], [1.117, 0.917, -16.46], [7.48, 7.727, -16.466], [6.957, 5.211, -16.424], [4.033, 9.516, -16.357], [5.54, 10.658, -16.319], [1.641, 3.435, -16.421], [2.629, 2.027, -16.349], [4.566, 12.103, -16.359], [3.048, 10.956, -16.311], [5.966, 6.615, -16.349], [1.33, 8.494, -15.412], [7.252, 0.117, -15.423], [4.297, 4.318, -15.405], [1.22, 2.211, -15.198], [7.379, 6.435, -15.202], [4.3, 10.811, -15.099], [6.105, 8.762, -14.499], [2.521, 12.876, -14.489], [0.01, 10.809, -13.254], [4.189, 6.593, -13.162], [4.44, 2.059, -13.156], [8.237, 6.671, -13.106], [0.384, 1.978, -13.091], [4.317, 10.812, -12.822], [2.188, 6.502, -11.54], [6.48, 2.149, -11.569], [6.172, 6.519, -11.456], [2.46, 2.131, -11.451], [6.749, 10.852, -11.385], [1.89, 10.769, -11.365], [2.154, 4.336, -10.005], [6.487, 4.31, -10.014], [6.583, 0.053, -9.938], [2.064, 8.596, -9.923], [2.219, 12.949, -9.897], [6.427, 8.674, -9.906], [-0.007, 4.325, -8.466], [4.324, 4.323, -8.465], [4.391, 12.959, -8.403], [4.264, 8.661, -8.399], [0.067, 0.022, -8.369], [8.572, 8.626, -8.366], [4.326, 2.171, -6.896], [4.323, 6.476, -6.896], [4.324, 10.811, -6.867], [0.006, 2.19, -6.878], [-0.009, 6.458, -6.877], [8.646, 10.81, -6.871], [6.486, 10.809, -5.35], [6.486, 2.162, -5.35], [6.486, 6.486, -5.35], [2.162, 10.809, -5.35], [2.162, 2.162, -5.35], [2.162, 6.486, -5.35], [6.486, 12.971, -3.822], [6.486, 4.324, -3.822], [6.486, 8.647, -3.822], [2.162, 12.971, -3.822], [2.162, 4.324, -3.822], [2.162, 8.647, -3.822], [0.0, 8.647, -2.293], [0.0, 0.0, -2.293], [0.0, 4.324, -2.293], [4.324, 8.647, -2.293], [4.324, 0.0, -2.293], [4.324, 4.324, -2.293], [0.0, 10.809, -0.764], [0.0, 2.162, -0.764], [0.0, 6.486, -0.764], [4.324, 10.809, -0.764], [4.324, 2.162, -0.764], [4.324, 6.486, -0.764], [2.162, 6.486, 0.764], [2.162, 10.809, 0.764], [2.162, 2.162, 0.764], [6.486, 6.486, 0.764], [6.486, 10.809, 0.764], [6.486, 2.162, 0.764], [2.162, 8.647, 2.293], [2.162, 12.971, 2.293], [2.162, 4.324, 2.293], [6.486, 8.647, 2.293], [6.486, 12.971, 2.293], [6.486, 4.324, 2.293], [4.324, 4.324, 3.822], [4.324, 8.647, 3.822], [4.324, 0.0, 3.822], [8.647, 4.324, 3.822], [8.647, 8.647, 3.822], [8.647, 0.0, 3.822], [4.324, 6.486, 5.35], [4.324, 10.809, 5.35], [4.324, 2.162, 5.35], [8.647, 6.486, 5.35], [8.647, 10.809, 5.35], [8.647, 2.162, 5.35], [6.478, 2.141, 6.829], [6.485, 6.573, 6.853], [6.501, 10.762, 6.886], [2.169, 2.13, 6.895], [2.165, 6.558, 6.895], [2.146, 10.791, 6.906], [6.441, 4.34, 8.286], [2.1, 4.358, 8.368], [6.385, 0.007, 8.351], [6.788, 8.638, 8.436], [2.228, 12.93, 8.484], [2.238, 8.672, 8.583], [8.608, 0.565, 9.57], [8.561, 4.238, 9.844], [4.319, 3.762, 9.65], [4.562, 9.078, 9.695], [4.358, 12.887, 10.24], [0.344, 8.695, 10.562], [8.086, 6.376, 11.352], [5.501, 10.803, 11.371], [3.858, 2.122, 11.508], [8.051, 2.21, 11.474], [3.918, 6.028, 12.34], [1.238, 10.589, 12.251], [1.539, 3.964, 12.89], [8.325, 6.149, 13.555], [5.322, 10.486, 13.572], [5.339, 3.63, 13.788], [8.436, 12.916, 13.797], [2.588, 8.335, 13.89], [1.029, 10.512, 14.663], [8.036, 4.845, 14.751], [1.296, 1.956, 14.793], [7.102, 6.289, 14.78], [5.642, 11.702, 14.789], [0.949, 6.012, 14.744], [6.604, 10.287, 14.746], [-0.074, 7.388, 14.797], [5.133, 9.18, 14.785], [4.118, 10.573, 14.778], [2.279, 0.556, 14.796], [2.815, 3.085, 14.865], [3.75, 1.636, 14.821], [4.042, 6.053, 14.7], [6.882, 1.744, 14.819], [7.441, 3.298, 15.445], [6.227, 0.27, 15.45], [5.576, 6.195, 15.479], [0.5, 8.946, 15.454], [8.134, 10.391, 15.442], [1.681, 11.995, 15.484], [4.571, 7.629, 15.471], [2.596, 10.502, 15.473], [2.465, 6.094, 15.476], [3.36, 4.607, 15.556], [5.282, 1.691, 15.577], [8.434, 1.925, 15.605], [2.506, 1.831, 15.948], [8.36, 6.077, 15.899], [5.371, 10.451, 15.907], [4.973, 4.67, 16.223], [5.878, 3.228, 16.25], [7.804, 0.391, 16.222], [0.074, 11.917, 16.213], [2.071, 8.991, 16.296], [2.992, 7.591, 16.304], [3.939, 12.638, 16.559], [6.858, 8.29, 16.588], [1.106, 3.931, 16.608], [2.512, 1.821, 17.581], [5.395, 10.475, 17.539], [8.333, 6.063, 17.537], [5.437, 1.884, 17.404], [8.283, 10.527, 17.296], [2.559, 6.162, 17.318], [7.241, 3.216, 17.391], [1.452, 11.894, 17.339], [4.408, 7.564, 17.346], [8.254, 1.703, 17.421], [2.504, 10.406, 17.313], [5.428, 6.048, 17.316], [6.463, 0.374, 17.393], [0.654, 9.006, 17.333], [3.613, 4.69, 17.384], [1.967, 0.307, 18.31], [4.87, 8.968, 18.294], [7.725, 4.617, 18.322], [4.061, 1.857, 18.356], [6.937, 10.487, 18.294], [1.201, 6.164, 18.316], [3.102, 3.297, 18.33], [5.978, 11.943, 18.318], [0.183, 7.596, 18.282], [0.983, 1.729, 18.374], [3.867, 10.411, 18.306], [6.784, 6.087, 18.298], [6.847, 1.792, 18.38], [1.064, 10.448, 18.278], [4.0, 6.127, 18.295], [8.289, 12.604, 19.239], [2.528, 8.292, 19.142], [5.414, 3.966, 19.244], [3.516, 0.354, 19.104], [6.401, 9.009, 19.127], [0.637, 4.682, 19.112], [1.542, 3.241, 19.098], [4.42, 11.891, 19.108], [7.303, 7.572, 19.129], [6.855, 1.795, 20.108], [1.082, 10.453, 20.027], [3.983, 6.115, 20.04], [1.074, 1.848, 20.143], [3.935, 10.466, 20.083], [6.83, 6.136, 20.076], [2.984, 3.249, 20.129], [5.87, 11.907, 20.116], [0.131, 7.584, 20.091], [3.989, 1.765, 20.127], [6.886, 10.451, 20.067], [1.132, 6.113, 20.084], [2.057, 0.349, 20.112], [4.919, 8.985, 20.092], [7.826, 4.661, 20.113], [6.37, 0.339, 21.001], [0.631, 8.996, 20.954], [3.492, 4.663, 20.976], [8.332, 1.804, 21.035], [2.546, 10.426, 20.974], [5.448, 6.11, 20.98], [7.324, 3.261, 20.999], [1.555, 11.907, 20.964], [4.424, 7.576, 20.959], [5.377, 1.81, 21.026], [8.265, 10.47, 20.973], [2.518, 6.155, 20.979], [2.533, 1.794, 21.064], [5.415, 10.434, 21.012], [8.304, 6.125, 21.015], [3.973, 12.609, 21.902], [6.855, 8.283, 21.869], [1.084, 3.965, 21.914], [7.845, 0.351, 21.97], [2.079, 9.005, 21.966], [4.961, 4.684, 21.967], [5.858, 3.251, 21.976], [0.096, 11.89, 21.965], [2.982, 7.57, 21.972], [2.532, 1.797, 22.814], [5.423, 10.441, 22.756], [8.289, 6.129, 22.757], [5.322, 1.769, 22.8], [8.187, 10.396, 22.743], [2.439, 6.077, 22.756], [7.409, 3.283, 22.797], [1.649, 11.936, 22.762], [4.536, 7.617, 22.764], [8.38, 1.826, 22.805], [2.624, 10.495, 22.753], [5.521, 6.177, 22.748], [6.298, 0.314, 22.8], [0.525, 8.956, 22.759], [3.413, 4.635, 22.769], [2.116, 0.347, 23.728], [5.02, 9.011, 23.718], [7.895, 4.684, 23.722], [3.973, 1.744, 23.782], [6.846, 10.383, 23.754], [1.068, 6.044, 23.722], [2.948, 3.25, 23.729], [5.81, 11.886, 23.723], [0.042, 7.562, 23.716], [1.087, 1.849, 23.779], [3.997, 10.532, 23.717], [6.864, 6.189, 23.752], [6.85, 1.802, 23.588], [1.07, 10.454, 23.505], [3.991, 6.121, 23.511]]}}], "notes_on_the_results": {"notes": ["in cell 1 the two interfaces together are rich in the semiconductor's anions, as the search could choose among a face's endings and add atoms; a real contact with fewer to draw on could have another barrier", "the search could add or remove atoms at the chemical potentials given, as if from a reservoir, and the interface energy includes what that gained; had the two crystals been their only source, with pure elements left over, the same cells would give 2.49 J/m², or less if those elements reacted in turn", "the calculated gap is 0.2 to 0.4 eV narrower than the measured one"]}, "run_times": ["structure search with the learned potential PET-MAD, 2 runs (302 to 312 atoms): 1,197 to 1,331 s each on 16 vCPUs (AMD EPYC, Intel Xeon).", "r²SCAN relaxation in our DFT code (302 atoms): 665 s on 60 vCPUs (AMD EPYC).", "r²SCAN single point in our DFT code (302 atoms): 600 s on 60 vCPUs (AMD EPYC)."]}